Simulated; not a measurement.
{"formula": "YCoGa", "space_group": "Pnma", "property": "magnetocrystalline anisotropy and orbital moments", "method": {"name": "r²SCAN with spin–orbit coupling, in the projected form, by second variation, summed by tetrahedra, without the spins' canting", "program": "dft", "known_error": "On 20 ferromagnetic metals in our tests, given their measured structures and orders, it had the measured easy direction for 16 and the anisotropy constant within a factor of two for 10, but another order can reverse its sign. r²SCAN has no unique form for spins that can tilt. On 60 random magnets with small cells, in the DFT code but with smearing, older PAW data and coarser k-meshes, the spin–orbit part in its multicollinear form, which we trust less, differed from the projected form's by a median of 21%, and had the other sign for 6."}, "notes": ["The anisotropy is for 0 K, and includes the dipolar energy. We haven't tested the orbital moments against measurements.", "The remaining notes are on the crystal's structure and ground state.", "A crystal with this formula and space group has been made, but this one began from another, predicted structure, and needn't have the same arrangement of atoms.", "r²SCAN puts the magnetic metals Cr, Fe and Co too low in energy beside many of their compounds, so one that has been made can seem unstable, most of all where that element is among its competing phases.", "A non-collinear magnetic order, of which none was calculated, may be lower.", "r²SCAN can give a metal moments that are too large, or that the real one lacks, and can choose the wrong order."], "caution": "The crystal's structure or ground state is in some doubt; see the notes after the results.", "structure": {"cell": {"a": 7.214, "b": 4.418, "c": 6.85}, "sites": [["Y", "4c", 0.0206, 0.25, 0.1956], ["Co", "4c", 0.3446, 0.25, 0.9285], ["Ga", "4c", 0.1938, 0.25, 0.6041]], "relaxed_in": "r²SCAN", "starting_structure": "a calculated one from the Open Quantum Materials Database"}, "values": {"anisotropy_constant_MJ_per_m3": 0.12, "anisotropy_energy_meV_per_magnetic_atom": 0.043, "easy_axis": "a", "hard_axis": "c", "direction_is_clear_of_the_k_point_error": true, "orbital_moments_μB": {"spins along a": {"Y": -0.006, "Co": 0.071}, "spins along b": {"Y": 0.0, "Co": 0.074}}}, "ground_state": {"method": "r²SCAN", "program": "dft", "energy_above_hull_meV_per_atom": 52, "magnetic_order": "antiferromagnetic"}, "notes_on_the_results": {"notes": ["In the calculated order, spins are parallel out to 3.30 Å, and opposed in all of the Co–Co pairs at 4.30 Å and in all at 4.36 Å. The real crystal's pattern can be another.", "Spin–orbit coupling is added to the collinear state by second variation. In r²SCAN the spin moments within atomic spheres are Y ±0.03, Co ±1.51 μB.", "The easiest direction is a. Spins along b cost 0.043 meV per magnetic atom more, and along c, the hardest, 0.078. The barrier between the first two is K = 0.125 MJ/m³, to within about 0.009 from the k-points and how they are summed.", "In meV per magnetic atom, the energy along b less that along a is made of +0.044 from spin–orbit coupling in second variation with smearing, +0.002 from removing the smearing and −0.003 from the dipolar fields between the atoms (without a sample's shape). Half the change in each element's spin–orbit energy is Y +0.004, Co +0.053, Ga −0.015. That splits what two elements cause together equally between them, and would add up to the first part if second order were exact.", "Orbital moments are means over a site's atoms, projected on orthogonalised (Löwdin) atomic orbitals, in second variation, and positive where parallel to the atom's spin.", "The dipolar part is summed over the spin density of the run without spin–orbit coupling. It leaves out each atom's field on itself, taking an atom to be all the points that lie nearest to it. With touching spheres as the atoms, it would be −0.004 meV per magnetic atom, in place of −0.003.", "In its projected form, r²SCAN sees the spin density only along the direction that is being tested, so a tilt of the spins away from that direction has no exchange field. Symmetry lets the spins cant when they lie along some of these directions. The projected form leaves out the energy of that canting, which can exceed the whole anisotropy, and reverse its sign.", "The finest k-mesh has 2,000 points. The directions' energies are summed on it by tetrahedra, which have no smearing but converge more slowly with the k-mesh. The density, the spin and orbital moments and the elements' shares have a Gaussian smearing of 0.1 eV. The PAW data and the cutoff, of 561 eV, are the defaults of the DFT code.", "The remaining notes are on the crystal's structure and ground state.", "Learned potentials relaxed some other structures of this formula and put them higher, and DFT didn't calculate them, so one may still be lower."]}, "run_times": {"this_property": ["r²SCAN single point (12 atoms, 250 k-points, spin-polarised): 79 s on 8 vCPUs (Intel Xeon).", "NumPy and SciPy, dipolar sum over the spin density: 8 s on 8 vCPUs (Intel Xeon).", "r²SCAN single point with force-theorem magnetic anisotropy, continued from the converged state (12 atoms, 250 k-points, 2,000-point k-mesh for the non-self-consistent bands, spin-polarised): 10 min on 8 vCPUs (Intel Xeon).", "Together these used 95 vCPU-minutes."]}}